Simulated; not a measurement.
{"formula": "MgFeRh4Ga2", "space_group": "P4/mmm", "property": "optical response and colour of a metal", "method": {"name": "r²SCAN", "program": "dft", "known_error": "In our tests on 21 metals, its reflectance near 633 nm missed the measured one by 4 percentage points in the median, but by 19 to 28 in copper, TiN and AuAl₂, and in an earlier test by 38 in VN."}, "notes": ["The spectrum is that of independent particles, without local fields or spin–orbit coupling. The free electrons' damping isn't calculated, but taken as 0.1 eV. The transitions between bands are smeared by 0.1 eV, and their lifetimes, which would smooth peaks and dips, are left out.", "A reflectance is a flat surface's at normal incidence, and the colour is that of its mirror reflection in daylight. They and ε are means over polarisations. The film is free-standing and has that mean ε, and the sunlight is AM1.5G. The sphere is far smaller than the wavelength, and a value for a range is a mean over photon energy.", "These are the figures of the magnetic order that is given, and can change much with that order. The plasma energy and colour can be far off if the moments are false.", "The lowest plasmon is taken as the first energy at which ε₁ rises through zero with an ε₂ under 2, or under 5 if that zero is sharp. The strongest peak of energy loss can lie far higher. Over 8 eV ε₁ often grazes zero, so the plasmon can be many eV wide, and another zero could have counted. Its energy hasn't been tested against measurement.", "The remaining notes are on the crystal's structure and ground state.", "r²SCAN can give a metal moments that are too large, or that the real one lacks, and can choose the wrong order."], "values": {"unscreened_plasma_energy_of_free_electrons_eV": 4.12, "least_unscreened_plasma_energy_over_polarisations_eV": 3.63, "polarisation_of_plasmon_and_onset": "across c", "lowest_plasmon_eV": 18.84, "interband_onset_eV": null, "reflectance_percent": {"450 nm": 54, "550 nm": 54, "633 nm": 53, "650 nm": 53}, "permittivity_at_633_nm": {"ε1": 7.0, "ε2": 25}, "interband_ε2": {"0.5 eV": 20, "0.75 eV": 27, "1 eV": 23, "1.25 eV": 27, "1.5 eV": 25, "2 eV": 25, "3 eV": 17, "5 eV": 5.9}, "colour_CIELAB": {"L*": 78, "a*": 1, "b*": 0, "C*": 1}, "sunlight_absorbed_by_an_opaque_piece_percent": 45, "daylight_through_a_10_nm_film_percent": 19, "width_of_hyperbolic_range_eV": 0.0, "absorption_of_a_small_sphere_in_water_um2_per_um3": {"400 to 700 nm": 12, "700 to 1350 nm": 4.7}, "mean_interband_ε2_from_800_to_2500_nm": 25}, "structure": {"cell": {"a": 4.252, "c": 6.022}, "sites": [["Mg", "1a", 0, 0, 0], ["Fe", "1d", 0.5, 0.5, 0.5], ["Rh", "4i", 0, 0.5, 0.2568], ["Ga", "1b", 0, 0, 0.5], ["Ga", "1c", 0.5, 0.5, 0]], "relaxed_in": "r²SCAN", "starting_structure": "a calculated one from the Open Quantum Materials Database"}, "ground_state": {"method": "r²SCAN", "program": "dft", "energy_above_hull_meV_per_atom": 0, "magnetic_order": "ferromagnetic"}, "notes_on_the_results": {"notes": ["The free electrons' plasma energy is 4.12 eV (4.3 across c and 3.6 along c). The plasmon is given for light polarised across c, where the crystal conducts best. That polarisation's ε₁ first rises through zero at 0.84 eV, but with an ε₂ of 21 that is too damped to count as a plasmon. The lowest zero that is sharp, or has little loss, is the plasmon at 18.84 eV.", "Up to 8 eV, the mean ε₂ of the transitions between bands has a local peak of 27 at 1.3 eV. For light polarised across c, the ε₂ of the transitions between bands is already over 1 at 0.3 eV, the lowest energy that is looked at, so no onset is given. A clear window, in which it stays under 1 just above the plasmon, is looked for only where the plasmon lies under 5 eV.", "The absorption of a small sphere of it in water has no strong, clear peak between 0.5 and 5 eV, but rises to 66 μm² per μm³ by 5 eV. The sphere's plasmon needs ε₁ near −3.5 and a small ε₂.", "From 0.50 eV to 0.83 eV, ε₁ is negative for one polarisation and positive for another, and that is the widest of several such stretches. But to count as hyperbolic it has to be larger in size than ε₂ in both, and no such range is 0.05 eV wide. Within that stretch it comes nearest at 0.60 eV, where ε is −24 + 29i across c and 23 + 27i along c."]}, "run_times": {"this_property": ["r²SCAN single point with independent-particle optics (8 atoms, 768 k-points, 384-point k-mesh for the optics, 125 bands, k·p interpolation between the k-points, spin-polarised): 2.1 min on 4 vCPUs (AMD EPYC)."]}}